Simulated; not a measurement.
{"formula": "Sr3Te2S", "space_group": "I4/mmm", "property": "point defect", "of": {"defect": "interstitial S"}, "method": {"name": "HSE06 supercell at one k-point, with the atoms held where r²SCAN+rVV10 left them after a search in PBEsol, and corrected for its size", "program": "VASP 6.6.1, with our DFT code for the band gap and the permittivities, and pydefect 0.10.1 for the correction"}, "notes": ["Charges from 0 to −2 were calculated, in a supercell of 54 atoms whose images lie 13.7 Å apart. There, at one mean-value k-point, away from Γ, VASP relaxed nine defect structures with PBEsol, and then, with r²SCAN+rVV10, the best at each charge that the defect held. A relaxation stops, often at its first step in the second functional, once it is predicted to gain under 4 meV more in the first or 8 meV in the second, and that gain is counted. One that runs out of steps may have up to 50 meV left. The size correction (after Kumagai and Oba) uses a static permittivity of 10.3 to 15.3 by axis.", "Only its likeliest places were calculated, so a lower one may have been missed. Only the nearest neighbours are listed, so longer bonds may be left out.", "The remaining notes are on the crystal's structure and ground state.", "The gap in r²SCAN+rVV10 is typically 20 to 30% too narrow, by our tests.", "With spin–orbit coupling a gap in r²SCAN+rVV10 is usually too narrow, so it needn't be nearer the real one than the gap without."], "caution": "Some of these results are doubtful; see the notes after them.", "values": {"host_band_gap_eV": 2.5, "stable_charges": [0, -2], "further_charges_may_be_stable": true, "transition_levels": [{"charges": "0/-2", "above_valence_band_eV": 2.12, "below_conduction_band_eV": 0.38}]}, "structure": {"cell": {"a": 4.589, "c": 19.305}, "sites": [["Sr", "2a", 0, 0, 0], ["Sr", "4e", 0, 0, 0.3433], ["Te", "4e", 0, 0, 0.168], ["S", "2b", 0, 0, 0.5]], "relaxed_in": "r²SCAN+rVV10", "starting_structure": "a calculated one from the Alexandria database"}, "ground_state": {"method": "r²SCAN+rVV10", "program": "our DFT code", "energy_above_hull_meV_per_atom": 64, "magnetic_order": "none"}, "notes_on_the_results": {"notes": ["VASP then ran HSE06 on three of the defect's structures and on the perfect cell, with the atoms held. Those are the states that were stable in r²SCAN or might become so, and the hybrid hasn't tested any other charge. The valence-band top is the perfect cell's highest level, moved by r²SCAN's step from its k-point to the true top, and the gap of 2.5 eV is HSE06's by our DFT code. These values leave out spin–orbit coupling, which narrows the ground state's gap by 0.26 eV.", "As the Fermi level rises through the gap, the defect's charge goes from 0 to −2. (0/−2) lies 2.12 eV above the valence-band top and 0.38 eV below the conduction-band bottom. It takes more than one electron at once (negative U), and there the charge −1 lies 0.39 eV higher. No positive state was found to be stable in the gap.", "Counting from the valence-band top, the study from r²SCAN+rVV10's energies, in the same gap, has (0/−2) at 2.06 eV.", "At a charge of −2, it has 4 Sr at 2.76 to 2.97 Å and 2 S at 3.26 Å, and 2 S atoms have moved 0.9 Å away from it. At a charge of 0, it has 1 S at 2.12 Å, and one S atom has moved 1.1 Å away from it.", "No run was made at a positive charge, since the search stops where PBEsol shows no level of the defect's own for more holes, so such a state isn't ruled out.", "HSE06 often makes so wide a gap too narrow, by a few tenths of an eV or, in the widest, by over 2 eV, so levels may lie further from one edge or both than is given, and one just inside the true gap may be missed."], "on_the_method": {"known_error": "This sort of defect wasn't checked systematically, but donors' levels deeper than 0.1 eV were 0.3 eV from measured ones on average, and anion vacancies' 0.5 eV."}}, "run_times": {"this_property": ["Our DFT code, r²SCAN single point, 2 runs (6 atoms): 5 s (75 k-points) and 7 s (243 k-points) on 4 vCPUs (AMD EPYC).", "Our DFT code, r²SCAN single point with band energies, 4 runs (6 atoms): from 5 s (75 k-points, bands at 6 k-points) to 10 s (75 k-points, bands at 50 k-points) on 4 vCPUs, summing to 30 s.", "Our DFT code, HSE06 single point with band energies (6 atoms, 75 k-points, bands at 3 k-points): 66 s on 16 vCPUs (Intel Xeon).", "Our DFT code, r²SCAN DFPT Γ-point phonons, permittivity and Born charges with their ground state (6 atoms, 72 k-points, further k-points of its own for the field's response): 26 s on 16 vCPUs (Intel Xeon).", "pydefect, finite-size charge corrections, 8 runs: 2 to 3 s each on 4 vCPUs (AMD EPYC), summing to 18 s.", "Its runs, timed or not, include those on the perfect crystal, and the semilocal search for the defect's structures."]}}